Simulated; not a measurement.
{"formula": "La2NiSiI2", "space_group": "P3m1", "property": "effective masses", "method": {"name": "r²SCAN+rVV10 without spin–orbit coupling or phonons, as the bare bands' conductivity masses, averaged over each edge's carriers at 300 K", "program": "The DFT code and BoltzTraP2 26.3.1"}, "notes": ["A carrier's mass is the harmonic mean over directions.", "The distance to the next band is the least at one k-point, among the states within 0.1 eV of the edge.", "Spin–orbit coupling on its heavy atoms can change the masses markedly.", "Spin–orbit coupling splits a degenerate valence top, and can make the holes' density-of-states mass lighter.", "Values are capped at 50 mₑ. A heavier mass is only rough, and the interpolation's noise can make it far too light.", "Coordinates of k are in the reciprocal axes of the conventional cell."], "caution": "Some of these results are doubtful; see the notes after them.", "values": {"electron_mass_mₑ": 4.9, "electron_masses_by_direction_mₑ": {"in the ab plane": 3.7, "along c": 14}, "electron_density_of_states_mass_mₑ": 16, "effective_density_of_conduction_states_at_300_K_per_cm3": 1.6e+21, "conduction_bottom_at": "near k = (0.44, 0, 0.07)", "distance_to_the_next_conduction_band_eV": 0.15, "hole_mass_mₑ": 0.89, "hole_masses_by_direction_mₑ": {"in the ab plane": 0.59, "along c": "over 50"}, "hole_density_of_states_mass_mₑ": 2.4, "effective_density_of_valence_states_at_300_K_per_cm3": 9.2e+19, "valence_top_at": "A", "distance_to_the_next_valence_band_eV": 0.0}, "structure": {"cell": {"a": 4.246, "c": 11.594}, "sites": [["La", "1a", 0, 0, 0], ["La", "1a", 0, 0, 0.3251], ["Ni", "1b", "1/3", "2/3", 0.1577], ["Si", "1c", "2/3", "1/3", 0.1661], ["I", "1b", "1/3", "2/3", 0.5142], ["I", "1c", "2/3", "1/3", 0.8075]], "relaxed_in": "r²SCAN+rVV10", "starting_structure": "a calculated one from the Open Quantum Materials Database"}, "ground_state": {"method": "r²SCAN+rVV10", "program": "dft", "energy_above_hull_meV_per_atom": 0, "magnetic_order": "none"}, "notes_on_the_results": {"notes": ["Holes, whose edge lies at A: 0.59 mₑ in the ab plane and 210 along c, with a harmonic mean of 0.89. Their density-of-states mass, with all bands and valleys, is 2.37 mₑ. Two bands meet at the edge, to within 5 meV.", "The gap of these bands, 0.29 eV, is well under HSE06's with spin–orbit coupling, 0.50, but HSE06 can overstate the gaps of such compounds, so either may be the nearer.", "The remaining notes are on the crystal's structure and ground state.", "In r²SCAN+rVV10, a gap as narrow as this crystal's is often half the real one, or less."], "on_the_method": {"known_error": "We have no test on bands as narrow as its electrons', whose masses depend strongly on the functional, and whose real carriers often hop as small polarons."}}, "run_times": {"this_property": ["r²SCAN+rVV10 single point with band energies, 3 runs (6 atoms, 144 k-points): from 13 s (bands at 1 k-point) to 23 s (bands at 69 k-points) on 4 vCPUs (Intel Xeon), summing to 56 s.", "r²SCAN+rVV10 single point with band energies, 4 runs (6 atoms, 144 k-points): from 15 s (bands at 137 k-points) to 25 s (bands at 320 k-points) on 16 vCPUs (Intel Xeon), summing to 73 s.", "BoltzTraP2, band interpolation and Boltzmann transport (6 atoms, 4 bands, 490 irreducible k-points): 34 s on 4 vCPUs (AMD EPYC).", "Together these used 25 vCPU-minutes."]}}